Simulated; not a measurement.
{"formula": "YSi", "space_group": "Pnma", "property": "plasma frequency and Fermi velocity", "method": {"name": "r²SCAN", "program": "The DFT code and BoltzTraP2 26.3.1", "known_error": "In our tests on 28 metals, its plasma frequencies missed the measured ones by 13% in the median and were mostly too high, most of all in the magnets Fe and FeSn, at 1.7 and 2.6 times the measured."}, "notes": ["BoltzTraP2 interpolated the bands from 212 irreducible k-points. The sums over the Fermi surface are at 300 K, without spin–orbit coupling. The plasma frequency is Drude's, unscreened. All electrons are taken to have one mean free path λ, which isn't calculated. Correlations that make electrons heavier are left out."], "values": {"plasma_frequency_eV": 3.62, "rms_fermi_velocity_1e5_m_per_s": 4.92, "resistivity_times_mean_free_path_1e-16_ohm_m2": 18.9, "lowest_plasma_frequency_eV": 2.33, "highest_plasma_frequency_eV": 5.17, "resistivity_times_mean_free_path_along_best_axis_1e-16_ohm_m2": 9.44, "resistivity_times_mean_free_path_along_worst_axis_1e-16_ohm_m2": 43.4}, "structure": {"cell": {"a": 7.922, "b": 3.841, "c": 5.707}, "sites": [["Y", "4c", 0.1793, 0.25, 0.115], ["Si", "4c", 0.0375, 0.25, 0.6277]], "relaxed_in": "r²SCAN", "starting_structure": "a calculated one from the Alexandria database"}, "ground_state": {"method": "r²SCAN", "program": "dft", "energy_above_hull_meV_per_atom": 0, "magnetic_order": "none"}, "notes_on_the_results": {"notes": ["The plasma frequency is 5.17 eV along b, 2.70 along c and 2.33 along a, with a root mean square of 3.62.", "The resistivity times λ is 9.44 × 10⁻¹⁶ Ω m² along b, 33.2 along c and 43.4 along a, with a harmonic mean of 18.9."]}, "run_times": {"this_property": ["r²SCAN single point with band energies (8 atoms, 240 k-points, bands at 84 k-points): 12 s on 4 vCPUs (AMD EPYC).", "r²SCAN single point with band energies, 2 runs (8 atoms, 240 k-points): 6 s (bands at 212 k-points) and 8 s (bands at 320 k-points) on 16 vCPUs (AMD EPYC).", "BoltzTraP2, band interpolation and Boltzmann transport, 2 runs (8 atoms, 5 bands): 3 s (84 irreducible k-points) and 3 s (212 irreducible k-points) on 4 vCPUs (Intel Xeon).", "Together these used 4.9 vCPU-minutes."]}}